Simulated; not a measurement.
{"formula": "TiW3P4", "space_group": "Pm", "property": "optical response and colour of a metal", "method": {"name": "r²SCAN", "program": "dft", "known_error": "In our tests on 21 metals, its reflectance near 633 nm missed the measured one by 4 percentage points in the median, but by 19 to 28 in copper, TiN and AuAl₂, and in an earlier test by 38 in VN."}, "notes": ["The spectrum is that of independent particles, without local fields or spin–orbit coupling. The free electrons' damping isn't calculated, but taken as 0.1 eV. The transitions between bands are smeared by 0.1 eV, and their lifetimes, which would smooth peaks and dips, are left out.", "A reflectance is a flat surface's at normal incidence, and the colour is that of its mirror reflection in daylight. They and ε are means over polarisations. The film is free-standing and has that mean ε, and the sunlight is AM1.5G. The sphere is far smaller than the wavelength, and a value for a range is a mean over photon energy.", "The lowest plasmon is taken as the first energy at which ε₁ rises through zero with an ε₂ under 2, or under 5 if that zero is sharp. The strongest peak of energy loss can lie far higher. Over 8 eV ε₁ often grazes zero, so the plasmon can be many eV wide, and another zero could have counted. Its energy hasn't been tested against measurement."], "values": {"unscreened_plasma_energy_of_free_electrons_eV": 3.06, "least_unscreened_plasma_energy_over_polarisations_eV": 2.58, "polarisation_of_plasmon_and_onset": "in the direction in which the crystal conducts best", "lowest_plasmon_eV": 22.28, "interband_onset_eV": null, "reflectance_percent": {"450 nm": 45, "550 nm": 50, "633 nm": 54, "650 nm": 54}, "permittivity_at_633_nm": {"ε1": 3.3, "ε2": 24}, "interband_ε2": {"0.5 eV": 50, "0.75 eV": 35, "1 eV": 32, "1.25 eV": 28, "1.5 eV": 27, "2 eV": 23, "3 eV": 13, "5 eV": 13}, "colour_CIELAB": {"L*": 76, "a*": 2, "b*": 5, "C*": 6}, "sunlight_absorbed_by_an_opaque_piece_percent": 46, "daylight_through_a_10_nm_film_percent": 24, "width_of_hyperbolic_range_eV": 0.0, "absorption_of_a_small_sphere_in_water_um2_per_um3": {"400 to 700 nm": 13, "700 to 1350 nm": 4.2}, "mean_interband_ε2_from_800_to_2500_nm": 33}, "structure": {"cell": {"a": 5.758, "b": 3.292, "c": 6.234, "beta": 90.29}, "sites": [["Ti", "1a", 0, 0, 0], ["W", "1a", 0.4951, 0, 0.1197], ["W", "1b", 0.4817, 0.5, 0.4973], ["W", "1b", 0.9788, 0.5, 0.6206], ["P", "1a", 0.1857, 0, 0.3838], ["P", "1a", 0.6843, 0, 0.7412], ["P", "1b", 0.3017, 0.5, 0.8722], ["P", "1b", 0.7936, 0.5, 0.2373]], "relaxed_in": "r²SCAN", "starting_structure": "a calculated one from the Materials Project"}, "ground_state": {"method": "r²SCAN", "program": "dft", "energy_above_hull_meV_per_atom": 34, "magnetic_order": "none"}, "notes_on_the_results": {"notes": ["The free electrons' plasma energy is 3.06 eV (3.4 along b, 3.2 at 20° from a and 2.6 at 20° from c). The plasmon is given for light polarised in the direction in which the crystal conducts best. That polarisation's ε₁ first rises through zero at 0.75 eV, but with an ε₂ of 29 that is too damped to count as a plasmon. The lowest zero that is sharp, or has little loss, is the plasmon at 22.28 eV.", "For light polarised in the direction in which the crystal conducts best, the ε₂ of the transitions between bands is already over 1 at 0.3 eV, the lowest energy that is looked at, so no onset is given. A clear window, in which it stays under 1 just above the plasmon, is looked for only where the plasmon lies under 5 eV.", "At 633 nm, depending on the polarisation, the reflectance runs from 53 to 56%, a contrast of 3 points.", "The absorption of a small sphere of it in water has no strong, clear peak between 0.5 and 5 eV, but rises to 33 μm² per μm³ by 5 eV. The sphere's plasmon needs ε₁ near −3.5 and a small ε₂.", "From 5.88 eV to 6.78 eV, ε₁ is negative for one polarisation and positive for another, and that is the widest of several such stretches. But to count as hyperbolic it has to be larger in size than ε₂ in both, and no such range is 0.05 eV wide. Within that stretch it comes nearest at 6.24 eV, where ε is −1.4 + 13i at 9° from a and 2.4 + 11i nearly perpendicular to the ab plane."]}, "run_times": {"this_property": ["r²SCAN single point with independent-particle optics (8 atoms, 500 k-points, 95 bands, k·p interpolation between the k-points): 59 s on 4 vCPUs (AMD EPYC)."]}}